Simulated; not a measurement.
{"formula": "Co2AlB2", "space_group": "Cmmm", "property": "surface energy and work function", "of": {"face": "(0 1 0)", "termination": "half a plane of Al, with Co at 1.64 Å beneath it as cut"}, "method": {"name": "r²SCAN on a slab", "program": "dft", "known_error": "In our r²SCAN tests on four faces of Fe and Ni, work functions were 0.25 to 1.0 eV too low, and Fe's mean surface energy matched measurement; other magnets' are untested."}, "notes": ["The slab was started in the crystal's magnetic order, and no other was tried at the face.", "The surface stress is rough: in our test on one face of a metal, it went from 0.8 to 1.9 N/m with the mesh and the thickness.", "The moments are sizes, for each element's outermost atoms, however deep those lie. Each is within a sphere whose radius is about 0.4 of its atom's shortest bond, so a change in that bond at the face changes the value by that alone.", "The cut leaves half of one plane on each side, and a face that ends in a whole plane can have very different values.", "The cut breaks 50.8 Co–Al (2.58 Å), 12.7 Al–B (2.32 Å) and 6.3 Al–Al (2.95 Å) bonds per nm², for the two new faces together.", "The slab is bare and stoichiometric. A learned potential (PET-OMat) chose its cut and starting positions, from which r²SCAN relaxed it. A reconstruction may have been missed, and no other thickness was tried.", "The remaining notes are on the crystal's structure and ground state.", "r²SCAN puts the magnetic metals Cr, Fe and Co too low in energy beside many of their compounds, so one that has been made can seem unstable, most of all where that element is among its competing phases.", "r²SCAN can give a metal moments that are too large, or that the real one lacks, and can choose the wrong order."], "caution": "Some of these results are doubtful; see the notes after them.", "structure": {"cell": {"a": 2.952, "b": 11.223, "c": 2.669}, "sites": [["Co", "4i", 0, 0.1459, 0], ["Al", "2c", 0.5, 0, 0.5], ["B", "4j", 0, 0.2932, 0.5]], "relaxed_in": "r²SCAN", "starting_structure": "a calculated one from the Open Quantum Materials Database", "slab": {"atoms": 40, "thickness_A": 11.2, "surface_cell": {"a": 2.67, "b": 11.81, "gamma": 90.0}}}, "values": {"surface_energy_J_per_m2": 2.08, "work_function_eV": 4.55, "tensile_surface_stress_averaged_over_directions_N_per_m": 1.6, "outer_atoms_move_out_from_slab_middle_A": {"Al": -0.02}, "moment_within_spheres_of_topmost_atoms_μB": {"Co": {"least": 0.61, "greatest": 1.01}}, "their_moment_within_spheres_in_the_crystal_μB": {"Co": 0.54}}, "ground_state": {"method": "r²SCAN", "program": "dft", "energy_above_hull_meV_per_atom": 69, "magnetic_order": "antiferromagnetic"}, "notes_on_the_results": {"notes": ["Those differ slightly, which adds to the error of any difference between the runs, and can by itself fail a check.", "Another cut of this face gives 2.07 J/m², as the mean of its two sides."]}, "run_times": {"this_property": ["The learned potential PET-OMat, first guess at the structure, which DFT may not use (10 atoms): 11 s on 4 vCPUs (AMD EPYC).", "The learned potential PET-OMat, screening and relaxations of candidate slabs, 3 runs (at most 96 atoms): from 40 s (1 face) to 2.9 min (12 faces) on 16 vCPUs, summing to 4.7 min.", "r²SCAN relaxation in a fixed cell, 4 runs (spin-polarised, cell with vacuum): from 44 s (20 atoms, 98 k-points, 4 steps) to 3.9 min (60 atoms, 30 k-points, 5 steps) on 16 vCPUs (Intel Xeon), summing to 9.3 min.", "r²SCAN single point, 7 runs (spin-polarised): from 34 s (10 atoms, 2,520 k-points) to 3.6 min (60 atoms, 72 k-points, cell with vacuum) on 16 vCPUs (Intel Xeon), summing to 10 min.", "r²SCAN single point (40 atoms, 105 k-points, spin-polarised, cell with vacuum): 16 min on 16 vCPUs (Intel Xeon).", "Together these used 11 vCPU-hours.", "These runs were for 4 cuts of its faces together."]}}